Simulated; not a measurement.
{"material": "a (101) superlattice of rutile TiO₂ and HfO₂, with 3 and 1 planes of cations in turn, stress-free", "wanted": "its permittivity, soft modes and gap, as a capacitor's dielectric", "series": ["a (101) superlattice of rutile TiO₂ and another oxide, with 3 and 1 planes of cations in turn, stress-free: that oxide changes", "a (hkl) superlattice of rutile TiO₂ and HfO₂, with 3 and 1 planes of cations in turn, stress-free: the layers' plane changes", "a (101) superlattice of rutile TiO₂ and HfO₂, stress-free: the number of planes of each changes"], "method": "Plane-wave PAW DFT in VASP 6.6.1 (a patched build, r10), at 0 K and without spin, in a neutral periodic cell, Ti₁₂Hf₄O₃₂. It has a cutoff of 600 eV, mostly the GW potentials, a correction for Pulay stress, and 32 k-points, moved a quarter of a step off Γ. The learned potential PET-MAD searched for distortions from 34 shaken starts, and PBEsol relaxed its lowest 3 minima and went on from the lowest. Each functional relaxed the atoms and the lattice itself, and went on downhill wherever a vibration at Γ was unstable, alone or with a strain, whose stiffness was taken from the learned potential. So only distortions with this cell's period were tried. Force constants are by central differences: along all 141 directions in PBEsol, and along the soft and polar ones (24 in r²SCAN+rVV10 and 24 in the LDA) in the others, with PBEsol's between the rest. Optical permittivities and Born charges are by perturbation theory, which VASP doesn't have for meta-GGAs. So each permittivity that is labelled r²SCAN+rVV10 has that functional's structure and forces, but PBEsol's optical part and Born charges on that structure. For fields of 1 MV/cm, the atoms are relaxed at fixed strain under the field's forces on their zero-field Born charges, with the symmetry that the field leaves. Gaps are on a finer mesh through Γ. A hybrid's is for the r²SCAN+rVV10 structure, as PBEsol's gap there plus the hybrid's change from it on a coarse mesh. The dielectric-dependent hybrid is PBE0 with its share of exact exchange set to 1 over PBEsol's mean optical permittivity there.", "definitions": "Permittivities are relative and at fixed strain, for one domain with classical ions at 0 K, and have no part from moving walls, hopping defects or carriers. a, b and c are the conventional axes of the ideal rutile structure, as this cell deforms them. Where it shears them, values along a, b and c are along the three perpendicular directions that lie nearest to them. A mean is a third of the trace. A numerical range is for every force constant being 0.1 eV/Å² stiffer or softer, and a permittivity is given as over a value where a direction that carries a dipole is too flat to resolve. The permittivity between two fields is the change in electric displacement over the change in field, each applied to the relaxed cell. An axis's soft mode is the lowest transverse vibration that gives at least a tenth of the ions' permittivity along it, or else the one that gives most. Where several give about a tenth, a slight change in the forces can change which that is. A negative frequency is an imaginary one. A polar distortion is one that allows a polarisation which the ions on their ideal sites wouldn't, and may be only a dopant's off-centring. Shifts are from the nearest ideal sites, less the anions' mean shift. Their polarisation has no part from the electrons, and includes that of the atoms that move around a dopant or vacancy, which isn't ferroelectricity. Space groups hold within 0.012 Å, and coordinations are Hoppe's effective ones. A cell's framework is the bonds of the cations on Ti's sites, up to 1.3 times each one's mean length. The cell counts as its phase while it keeps most of the ideal framework's bonds, gains few others, and keeps roughly its shape, so it may be tilted, distorted, or rebuilt around a dopant.", "known_errors": ["Against measurements, where the first method is judged by marks that were set beforehand. In these checks alone, a cell with any polar distortion counts as having a 1/ε of 0, since none of the measured crystals is ferroelectric.", "1/ε of rutile, anatase, SnO₂ and GeO₂ at room temperature, in r²SCAN+rVV10, PBEsol and the LDA: 7 values are off by a mean 27%, 31% and 21%, or with signs −23%, −31% and −19% (mark 20%). That misses.", "1/ε of rutile, titanates and BaZrO₃ under 50 K, in r²SCAN+rVV10, PBEsol and the LDA: 6 values are off by a mean 32%, 49% and 31%, or with signs −27%, −49% and −2.7% (mark 20%). That misses.", "1/ε between undoped oxides or their axes, in r²SCAN+rVV10, PBEsol and the LDA: 20 changes are off by 23%, 24% and 26% of their mean size (mark 50%); the sign is right in 20, 20 and 20 of 20 (mark 80%). That passes. Scored again afterwards, with each polar cell's own permittivity: 20 changes are off by 24%, 26% and 26% of their mean size; the sign is right in 20, 19 and 20 of 20.", "SrTiO₃'s permittivity between ±1 MV/cm at room temperature, from a fit that is probably extrapolated, and which of two directions in rutile a field lowers more, in r²SCAN+rVV10, PBEsol and the LDA: 1 value is off by 39%, 54% and 17%, or with signs 39%, 54% and 17% (mark 30%); the sign is right in 1, 1 and 1 of 1 (mark 100%). That misses.", "Undoped oxides' soft modes at room temperature, in r²SCAN+rVV10, PBEsol and the LDA: 11 values are off by a mean 17%, 27% and 15%, or with signs −14%, −27% and −9% (mark 15%). That misses.", "Undoped oxides' lattice constants at room temperature, in r²SCAN+rVV10, PBEsol and the LDA: 12 values are off by a mean 0.2%, 0.3% and 1.2%, or with signs −0.2%, −0.3% and −1.2% (mark 0.5%). That passes.", "Undoped oxides' optical permittivity, which for the first method is PBEsol's on its structure, in r²SCAN+rVV10, PBEsol and the LDA: 7 values are off by a mean 15%, 16% and 15%, or with signs 15%, 16% and 15% (mark 10%). That misses.", "Undoped oxides' gaps, mostly optical ones, in HSE06, the dielectric-dependent hybrid, r²SCAN+rVV10, PBEsol and the LDA: 18 values are off by a mean 8%, 6%, 29%, 42% and 40%, or with signs −2.6%, 3.0%, −29%, −42% and −40% (mark 10%); 11 changes are off by 38%, 20%, 38%, 48% and 43% of their mean size (mark 50%); the sign is right in 10, 11, 10, 9 and 10 of 11 (mark 80%). That passes.", "No superlattice has a check against measurements.", "Undoped rutile TiO₂ is much too soft here. Its permittivity in r²SCAN+rVV10 is about 270 along a and 440 along c, against a measured 90 and 167 at room temperature, and 115 and 251 at 4 K (Samara and Peercy). So it probably turns polar too readily with strain or dopants. In PBEsol even the stress-free crystal distorts, by its vibration at (½, ½, ¼), which the real one doesn't.", "A ferroelectric cell's permittivity is that of one frozen domain. So a dopant or strain that makes it more polar can lower it here, and yet raise it at room temperature, by bringing the Curie point nearer. No such permittivity has a check against measurements.", "A finer k-mesh moved a soft mode's force constant by up to 0.1 eV/Å² in rutile, anatase and SrTiO₃, which is about 3% of a permittivity of 100, and 30% of one of 1,000. Equivalent axes can differ by as much. Four cases were repeated whole on finer meshes, which moved their gaps by under 1%.", "In the first 63 repeats in Quantum ESPRESSO, with other potentials, PBEsol's 1/ε differed by a median 3%. Soft crystals differed more: KTaO₃'s permittivity was about 330 here and 2,500 there, and BaO's 109 and 75.", "The learned potential slightly favours polar forms. Of the first 135 cells that were searched again from another seed, two ended lower, by 1 and 4 meV per formula unit. "], "doubts": ["Some of these results are doubtful; see the notes after them."], "static_permittivity_normal_to_the_layers": {"r²SCAN+rVV10": 99.4, "PBEsol": 114, "LDA": 104}, "static_permittivity_along_a_b_c": {"r²SCAN+rVV10": [197, 465, 189], "PBEsol": [135, 149, 150], "LDA": [171, 267, 183]}, "mean_static_permittivity": {"r²SCAN+rVV10": 284, "PBEsol": 145, "LDA": 207}, "principal_static_permittivities": {"r²SCAN+rVV10": [92.4, 294, 465], "PBEsol": [107, 149, 178], "LDA": [93.9, 260, 267]}, "optical_permittivity_along_a_b_c": {"PBEsol on the r²SCAN+rVV10 structure": [6.51, 6.62, 7.56], "PBEsol": [6.38, 6.45, 7.49], "LDA": [6.58, 6.67, 7.63]}, "normal to the layers": {"static_permittivity's_numerical_range": {"r²SCAN+rVV10": [96.2, 103], "PBEsol": [110, 118], "LDA": [100, 108]}, "permittivity_between_fields_of_±1_MV_per_cm": {"r²SCAN+rVV10": 98.5, "PBEsol": 121, "LDA": 103}, "polarisation_gained_in_each_field_uC_per_cm2": {"r²SCAN+rVV10": [8.63, 8.63], "PBEsol": [9.75, 11.45], "LDA": [8.99, 8.99]}, "energy_stored_in_each_field_J_per_cm3": {"r²SCAN+rVV10": [4.28, 4.28], "PBEsol": [4.8, 5.69], "LDA": [4.45, 4.45]}}, "soft_mode_along_a_b_c_per_cm": {"r²SCAN+rVV10": [57, 48, 57], "PBEsol": [58, 86, 58], "LDA": [60, 56, 60]}, "its_share_of_the_ions'_permittivity": {"r²SCAN+rVV10": [0.36, 0.73, 0.45], "PBEsol": [0.16, 0.33, 0.33], "LDA": [0.16, 0.32, 0.42]}, "the_cell's_lowest_and_highest_optical_vibration_per_cm": {"PBEsol": [58, 808]}, "gap_eV": {"r²SCAN+rVV10": 2.39, "PBEsol": 2.1, "LDA": 2.0, "HSE06": 3.58, "dielectric-dependent hybrid": 3.34}, "dielectric-dependent_hybrid's_share_of_exact_exchange": 0.145, "space_group": {"r²SCAN+rVV10": "P2_1/c", "PBEsol": "Pc, with a polar distortion", "LDA": "P2_1/c"}, "a_b_c_A": {"r²SCAN+rVV10": [4.636, 4.653, 3.021], "PBEsol": [4.651, 4.665, 3.012], "LDA": [4.602, 4.623, 2.991]}, "angles_deg": {"r²SCAN+rVV10": [90.0, 90.2, 90.0], "PBEsol": [90.0, 90.2, 90.0], "LDA": [90.0, 90.1, 90.0]}, "volume_per_formula_unit_A3": {"r²SCAN+rVV10": 32.58, "PBEsol": 32.67, "LDA": 31.82}, "mean_polar_shift_of_Ti_along_a_b_c_A": {"r²SCAN+rVV10": [0.0, 0.0, 0.0], "PBEsol": [-0.068, 0.0, 0.043], "LDA": [0.0, 0.0, 0.0]}, "polarisation_of_the_ions'_shifts_by_formal_charges_uC_per_cm2": {"r²SCAN+rVV10": 0.0, "PBEsol": 12.3, "LDA": 0.0}, "what_explains_them_in_r²SCAN+rVV10": {"by_element": {"Ti": {"mean_bond_A": 1.959, "shortest_bond_A": 1.903, "coordination": 5.9, "largest_shift_A": 0.11, "mean_PBEsol_born_charge_along_a_b_c_e": [6.06, 6.26, 6.96]}, "Hf": {"mean_bond_A": 2.065, "shortest_bond_A": 2.045, "coordination": 6.0, "largest_shift_A": 0.0, "mean_PBEsol_born_charge_along_a_b_c_e": [5.5, 5.44, 7.74]}, "O": {"largest_shift_A": 0.15, "mean_PBEsol_born_charge_along_a_b_c_e": [-2.96, -3.03, -3.58]}}, "framework's_bonds": {"ideal": 96, "lost": 0, "new": 0}, "valence_edge": {"over_the_mean_potential_at_the_oxygen_cores_eV": 122.64, "elements'_shares": {"O": 0.97}}, "conduction_edge": {"over_the_mean_potential_at_the_oxygen_cores_eV": 125.02, "elements'_shares": {"Ti": 0.95}}}, "changes": {"from": "rutile TiO₂, stress-free", "1000 over the mean static permittivity": {"r²SCAN+rVV10": 0.4, "PBEsol": 4.8, "LDA": 0.7, "methods_agree_on_the_sign": "yes"}, "the gap, in eV": {"r²SCAN+rVV10": 0.18, "PBEsol": 0.23, "LDA": 0.16, "HSE06": 0.18, "dielectric-dependent hybrid": 0.34, "methods_agree_on_the_sign": "yes"}}, "second_code": {"method": "PBEsol in Quantum ESPRESSO 7.5, with PseudoDojo's norm-conserving potentials at 100 Ry, on VASP's PBEsol structure and k-points. It has its own optical permittivity, Born charges and forces, with the ions free only along VASP's responses to fields. A negative inverse means that this structure is unstable there.", "1000_over_each_principal_static_permittivity": {"VASP": [5.6, 6.7, 9.3], "Quantum ESPRESSO": [5.8, 7.2, 9.2]}, "mean_optical_permittivity": {"VASP": 6.77, "Quantum ESPRESSO": 6.67}, "its_pressure_less_VASP's_GPa": -1.3}, "r²SCAN+rVV10_structure": {"cell_A": [[0.0, 4.653, 0.0], [9.264, 0.0, 6.027], [9.282, 0.0, -6.055]], "fractional_positions": {"Ti": "0.5024 0.0095 0.2504; 0.9976 0.0095 0.0004; 0.5000 0.2500 0.0000; 0.5024 0.0095 0.7504; 0.9976 0.0095 0.5004; 0.5000 0.2500 0.5000; 0.0000 0.2500 0.2500; 0.4976 0.4905 0.2496; 0.0024 0.4905 0.9996; 0.0000 0.2500 0.7500; 0.4976 0.4905 0.7496; 0.0024 0.4905 0.4996", "Hf": "0.5000 0.7500 0.0000; 0.5000 0.7500 0.5000; 0.0000 0.7500 0.2500; 0.0000 0.7500 0.7500", "O": "0.1960 0.0808 0.3224; 0.3040 0.0808 0.0724; 0.6962 0.1775 0.1707; 0.1962 0.3225 0.0793; 0.1960 0.0808 0.8224; 0.3040 0.0808 0.5724; 0.6962 0.1775 0.6707; 0.8038 0.1775 0.4207; 0.1962 0.3225 0.5793; 0.3038 0.3225 0.3293; 0.6960 0.4192 0.4276; 0.8040 0.4192 0.1776; 0.2016 0.5649 0.3360; 0.2984 0.5649 0.0860; 0.6784 0.6649 0.1852; 0.1784 0.8351 0.0648; 0.8038 0.1775 0.9207; 0.3038 0.3225 0.8293; 0.6960 0.4192 0.9276; 0.8040 0.4192 0.6776; 0.2016 0.5649 0.8360; 0.2984 0.5649 0.5860; 0.6784 0.6649 0.6852; 0.8216 0.6649 0.4352; 0.1784 0.8351 0.5648; 0.3216 0.8351 0.3148; 0.7016 0.9351 0.4140; 0.7984 0.9351 0.1640; 0.8216 0.6649 0.9352; 0.3216 0.8351 0.8148; 0.7016 0.9351 0.9140; 0.7984 0.9351 0.6640"}}, "notes_on_the_results": {"doubts": ["The cell has a polar distortion in PBEsol but not in r²SCAN+rVV10 and the LDA, so their static permittivities lie on opposite sides of a polar instability.", "In PBEsol the cell is polar, so its permittivity may be a frozen ferroelectric's, and far from that at room temperature."]}, "run_times": ["a search with the learned potential PET-MAD (48 atoms): 382 s on 16 vCPUs (AMD EPYC).", "PBEsol permittivity and Born charges by perturbation theory in Quantum ESPRESSO (48 atoms): 17,256 s on 32 vCPUs (Intel Xeon).", "PBEsol forces on displaced atoms in Quantum ESPRESSO, 3 runs (48 atoms): 3,969 to 4,624 s each on 32 vCPUs (AMD EPYC)."]}